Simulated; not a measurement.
{"formula": "Bi2O2(SO3)", "space_group": "P1", "property": "Seebeck coefficient against doping and temperature", "of": {"carriers": "holes"}, "method": {"name": "Boltzmann equation at a constant relaxation time, on r²SCAN's bands with spin–orbit coupling", "program": "The DFT code and BoltzTraP2 26.3.1", "known_error": "In our only tests with gaps over 1 eV in r²SCAN, on three oxides and TiCoSb, whose gaps reach 2.2 eV, it fell short of all 14 measured coefficients, typically by a third."}, "notes": ["BoltzTraP2 interpolated the bands from 528 k-points that symmetry leaves distinct, and misses further points near the edges by about 1 meV.", "Each mass is that of one parabolic band with as many holes and the same conductivity or Seebeck coefficient.", "The values without an axis are for grains of all orientations side by side. In so low a symmetry the axes are the conductivity's principal ones, which are found anew at each doping and temperature.", "While one sign of carrier conducts, the coefficient depends on how the relaxation time changes with energy, and not on its length. The second set of values has scattering in proportion to the density of states, which in doped crystals missed measurements by more, nearly always falling short, and sometimes had the wrong sign.", "The highest power factor is sought among the dopings of 10¹⁷ to 10²¹ per cm³ that give the coefficient the carriers' own sign, and leave the Fermi level within 0.5 eV of the gap.", "Doping only moves the Fermi level in the static crystal's bands, which is crude at 10²¹ per cm³. Phonon drag and polarons are left out, and whether the crystal can be so doped or so heated isn't calculated.", "The remaining notes are on the crystal's structure and ground state.", "With spin–orbit coupling a gap in r²SCAN is usually too narrow, so it needn't be nearer the real one than the gap without."], "caution": "Some of these results are doubtful; see the notes after them.", "values": {"net_doping_per_cm3": [1e+18, 1e+19, 1e+20, 1e+21], "seebeck_coefficient_microvolt_per_K": {"300 K": [520, 324, 144, 47], "600 K": [617, 419, 229, 89], "900 K": [678, 480, 286, 122]}, "seebeck_coefficient_with_scattering_by_density_of_states_microvolt_per_K": {"300 K": [467, 272, 99, 2], "600 K": [553, 356, 166, 25], "900 K": [606, 408, 214, 53]}, "seebeck_coefficient_by_axis_microvolt_per_K": {"best conducting": {"300 K": [522, 325, 145, 50], "600 K": [619, 421, 231, 93], "900 K": [681, 483, 290, 128]}, "second": {"300 K": [518, 322, 144, 46], "600 K": [618, 420, 231, 86], "900 K": [678, 481, 286, 114]}, "third": {"300 K": [514, 318, 139, 29], "600 K": [604, 407, 215, 63], "900 K": [658, 460, 265, 97]}}, "conductivity_over_relaxation_time_1e18_per_ohm_m_s": {"300 K": [0.027, 0.27, 2.6, 20], "600 K": [0.025, 0.25, 2.4, 19], "900 K": [0.022, 0.22, 2.1, 17]}, "conductivity_over_relaxation_time_by_axis_1e18_per_ohm_m_s": {"best conducting": {"300 K": [0.051, 0.51, 5.0, 40], "600 K": [0.047, 0.47, 4.6, 38], "900 K": [0.042, 0.42, 4.1, 35]}, "second": {"300 K": [0.02, 0.2, 2.0, 15], "600 K": [0.018, 0.18, 1.8, 14], "900 K": [0.016, 0.16, 1.6, 13]}, "third": {"300 K": [0.01, 0.1, 0.94, 5.8], "600 K": [0.0086, 0.085, 0.81, 5.2], "900 K": [0.0069, 0.069, 0.66, 4.6]}}, "undoped_seebeck_coefficient_microvolt_per_K": {"900 K": -45}, "undoped_seebeck_coefficient_with_scattering_by_density_of_states_microvolt_per_K": {"900 K": -299}, "undoped_seebeck_coefficient_by_axis_microvolt_per_K": {"best conducting": {"900 K": 183}, "second": {"900 K": -290}, "third": {"900 K": -301}}, "undoped_conductivity_over_relaxation_time_1e18_per_ohm_m_s": {"900 K": 3.7e-05}, "undoped_conductivity_over_relaxation_time_by_axis_1e18_per_ohm_m_s": {"best conducting": {"900 K": 5.9e-05}, "second": {"900 K": 3.4e-05}, "third": {"900 K": 1.9e-05}}, "undoped_carriers_of_each_sign_per_cm3": {"900 K": 830000000000000.0}, "fermi_level_below_the_valence_band_top_eV": {"300 K": [-0.09, -0.03, 0.05, 0.24], "600 K": [-0.24, -0.12, 0.01, 0.22], "900 K": [-0.42, -0.24, -0.05, 0.19]}, "conductivity_mass_in_electron_masses": {"300 K": [1.0, 1.0, 1.1, 1.4], "600 K": [1.1, 1.1, 1.2, 1.5], "900 K": [1.3, 1.3, 1.3, 1.6]}, "seebeck_mass_in_electron_masses": {"300 K": [1.2, 1.2, 1.2, 1.6], "600 K": [1.3, 1.3, 1.3, 1.6], "900 K": [1.4, 1.4, 1.4, 1.5]}, "highest_power_factor_over_relaxation_time_1e10_W_per_m_K2_s": {"300 K": 5.5, "600 K": 16, "900 K": 27}, "doping_at_that_power_factor_per_cm3": {"300 K": 1e+20, "600 K": 5e+20, "900 K": 7e+20}, "seebeck_coefficient_at_that_power_factor_microvolt_per_K": {"300 K": 136, "600 K": 126, "900 K": 148}, "gap_of_these_bands_eV": 1.9}, "structure": {"cell": {"a": 4.154, "b": 4.244, "c": 6.966, "alpha": 105.49, "beta": 99.94, "gamma": 91.96}, "sites": [["Bi", "1a", 0, 0, 0], ["Bi", "1a", 0.4468, 0.3031, 0.6461], ["S", "1a", 0.7728, 0.5713, 0.3531], ["O", "1a", 0.1379, 0.5208, 0.3791], ["O", "1a", 0.5254, 0.8237, 0.8094], ["O", "1a", 0.644, 0.3762, 0.128], ["O", "1a", 0.7464, 0.9236, 0.355], ["O", "1a", 1.0029, 0.3303, 0.8113]], "relaxed_in": "r²SCAN", "starting_structure": "a calculated one from the Alexandria database"}, "ground_state": {"method": "r²SCAN", "program": "dft", "energy_above_hull_meV_per_atom": 102, "magnetic_order": "none"}, "notes_on_the_results": {"notes": ["The bands have a gap of 1.90 eV, against a gap of 2.52 eV without spin–orbit coupling.", "Within 0.3 eV of their top, the valence bands have maxima at the zone-boundary point k = (0.5, 0.5, −0.5) (one valley). Here k is in the reciprocal axes of the conventional cell. Valleys with a barrier of under 15 meV between them count as one.", "The undoped values hang on the gap, and the coefficient above all on the assumption that electrons and holes have the same relaxation time. At 900 K they hold only for a perfect crystal, since a real one's defects can outnumber so few carriers. At 900 K the coefficient can be tens of μV/K off, since the sums count no state over 18 kT from the Fermi level. At 300 and 600 K the gap is too wide for the sums to give them.", "The remaining notes are on the crystal's structure and ground state.", "Without spin–orbit coupling, a wide gap in r²SCAN of an oxide of Bi is typically within about 10% of the measured edge of absorption."]}, "run_times": {"this_property": ["r²SCAN+SOC single point with band energies, 3 runs (8 atoms, 90 k-points): from 16 s (bands at 75 k-points) to 35 s (bands at 303 k-points) on 16 vCPUs (AMD EPYC), summing to 72 s.", "BoltzTraP2, band interpolation and Boltzmann transport (8 atoms, 8 bands, 528 irreducible k-points): 14 s on 4 vCPUs (Intel Xeon).", "BoltzTraP2, band interpolation and search for valleys (8 atoms, 8 bands, 528 irreducible k-points): 10 s on 4 vCPUs (Intel Xeon).", "Together these used 21 vCPU-minutes."]}}